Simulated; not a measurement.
{"formula": "WMo2Cr", "space_group": "P4/mmm", "property": "optical response and colour of a metal", "method": {"name": "r²SCAN", "program": "dft", "known_error": "In our tests on 21 metals, its reflectance near 633 nm missed the measured one by 4 percentage points in the median, but by 19 to 28 in copper, TiN and AuAl₂, and in an earlier test by 38 in VN."}, "notes": ["The spectrum is that of independent particles, without local fields or spin–orbit coupling. The free electrons' damping isn't calculated, but taken as 0.1 eV. The transitions between bands are smeared by 0.1 eV, and their lifetimes, which would smooth peaks and dips, are left out.", "A reflectance is a flat surface's at normal incidence, and the colour is that of its mirror reflection in daylight. They and ε are means over polarisations. The film is free-standing and has that mean ε, and the sunlight is AM1.5G. The sphere is far smaller than the wavelength, and a value for a range is a mean over photon energy.", "These are the figures of the magnetic order that is given, and can change much with that order. The plasma energy and colour can be far off if the moments are false.", "The lowest plasmon is taken as the first energy at which ε₁ rises through zero with an ε₂ under 2, or under 5 if that zero is sharp.", "The remaining notes are on the crystal's structure and ground state.", "r²SCAN puts the magnetic metals Cr, Fe and Co too low in energy beside many of their compounds, so one that has been made can seem unstable, most of all where that element is among its competing phases.", "r²SCAN can give a metal moments that are too large, or that the real one lacks, and can choose the wrong order."], "structure": {"cell": {"a": 3.096, "c": 6.171}, "sites": [["W", "1a", 0, 0, 0], ["Mo", "2h", 0.5, 0.5, 0.2581], ["Cr", "1b", 0, 0, 0.5]], "relaxed_in": "r²SCAN", "starting_structure": "a calculated one from the Alexandria database"}, "values": {"unscreened_plasma_energy_of_free_electrons_eV": 5.81, "least_unscreened_plasma_energy_over_polarisations_eV": 5.63, "polarisation_of_plasmon_and_onset": "none, as they are those of the mean ε", "lowest_plasmon_eV": null, "interband_onset_eV": null, "reflectance_percent": {"450 nm": 58, "550 nm": 60, "633 nm": 58, "650 nm": 58}, "permittivity_at_633_nm": {"ε1": 4.2, "ε2": 31}, "interband_ε2": {"0.5 eV": 70, "0.75 eV": 101, "1 eV": 50, "1.25 eV": 35, "1.5 eV": 30, "2 eV": 30, "3 eV": 24, "5 eV": 19}, "colour_CIELAB": {"L*": 82, "a*": -2, "b*": 1, "C*": 2}, "sunlight_absorbed_by_an_opaque_piece_percent": 35, "daylight_through_a_10_nm_film_percent": 13, "width_of_hyperbolic_range_eV": 0.0, "absorption_of_a_small_sphere_in_water_um2_per_um3": {"400 to 700 nm": 9.1, "700 to 1350 nm": 3.9}, "mean_interband_ε2_from_800_to_2500_nm": 57}, "ground_state": {"method": "r²SCAN", "program": "dft", "energy_above_hull_meV_per_atom": 128, "magnetic_order": "ferromagnetic"}, "notes_on_the_results": {"notes": ["The free electrons' plasma energy is 5.81 eV (5.9 across c and 5.6 along c). The mean ε₁ first rises through zero at 1.65 eV, but with an ε₂ of 30 that is too damped to count as a plasmon. The mean ε has no plasmon up to 24 eV.", "Up to 8 eV, the mean ε₂ of the transitions between bands has local peaks of 101 at 0.7 eV and 25 at 4.5 eV. It is already over 1 at 0.3 eV, the lowest energy that is looked at, so no onset is given.", "The absorption of a small sphere of it in water has no strong, clear peak between 0.5 and 5 eV, but rises to 25 μm² per μm³ by 5 eV. The sphere's plasmon needs ε₁ near −3.5 and a small ε₂.", "From 3.11 eV to 3.62 eV, ε₁ is negative for one polarisation and positive for another, and that is the widest of several such stretches. But to count as hyperbolic it has to be larger in size than ε₂ in both, and no such range is 0.05 eV wide. Within that stretch it comes nearest at 3.28 eV, where ε is −1.3 + 24i across c and 0.81 + 22i along c."]}, "run_times": {"this_property": ["r²SCAN single point with independent-particle optics (4 atoms, 3,584 k-points, 1,792-point k-mesh for the optics, 69 bands, k·p interpolation between the k-points, spin-polarised): 2.9 min on 4 vCPUs (Intel Xeon)."]}}